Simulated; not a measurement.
{"formula": "Ba3Hf2O7", "space_group": "I4/mmm", "property": "point defect", "of": {"defect": "Hf vacancy"}, "method": {"name": "r²SCAN supercell at one k-point, searched from several starting structures in PBEsol, relaxed in VASP, given its energies by single points in our DFT code, corrected for its size, and set against HSE06's band edges", "program": "VASP 6.6.1 for the supercells' structures, with our DFT code for their energies, our DFT code for the band edges and the permittivity, and pydefect 0.10.1 for the correction", "known_error": "This sort of defect wasn't checked systematically, but donors' levels deeper than 0.1 eV were 0.4 eV from measured ones on average, and anion vacancies' 0.6 eV, and localised holes were up to 0.8 eV too deep; formation energies were 0.5 eV off for Schottky and Frenkel pairs, nearly all in halides, and a like calculation of neutral oxygen vacancies was 0.8 eV off. All those tests but the oxygen vacancies' had VASP's energies for the supercells, and not our DFT code's. The cells weren't relaxed again in our DFT code, which would usually change the energies only slightly. A capture's relaxation and emission peak are more sensitive to that."}, "notes": ["Charges from +4 to −4 were calculated, in a supercell of 108 atoms whose images lie 12.5 Å apart. There, at one mean-value k-point, away from Γ, VASP relaxed 76 defect structures with PBEsol, and then, with r²SCAN, the best at each charge that the defect held. A relaxation stops, often at its first step in the second functional, once it is predicted to gain under 4 meV more in the first or 8 meV in the second, and that gain is counted. One that runs out of steps may have up to 50 meV left. The size correction (after Kumagai and Oba) uses a static permittivity of 22 to 34 by axis.", "Each charge's spin was chosen at a k-point that splits degenerate levels, and in PBEsol unless another came close there, so a higher one may be the true one. Only the nearest neighbours are listed, so longer bonds may be left out. HSE06 often makes so wide a gap too narrow, by a few tenths of an eV or, in the widest, by over 2 eV, so levels may lie further from one edge or both than is given, and one just inside the true gap may be missed. The edges' error also passes into the formation energies of charged states, and of those with a shallow or localised carrier.", "The remaining notes are on the crystal's structure and ground state.", "The gap in r²SCAN is typically 20 to 30% too narrow, by our tests."], "caution": "Some of these results are doubtful; see the notes after them.", "values": {"host_band_gap_eV": 5.19, "stable_charges": null, "transition_levels": [{"charges": "-2/-3", "above_valence_band_eV": null, "below_conduction_band_eV": null}, {"charges": "-3/-4", "above_valence_band_eV": 2.0, "below_conduction_band_eV": 3.18, "kind": "hole localised at the defect"}], "formation_energy_with_fermi_level_at_valence_band_top_eV": {"+2": 3.44, "0": 5.63, "-2": null, "-3": 9.84, "-4": 11.84}, "formation_energy_with_fermi_level_in_mid_gap_eV": 1.46, "growth_for_these_energies": {"favours_the_defect": "most", "chemical_potentials_from_elements_at_0_K_eV": {"Hf": -10.44}, "in_equilibrium_with": ["O₂ gas at 1000 K and 1 bar", "solid Ba₂HfO₄ from the Materials Project"]}, "opposite_growth": {"chemical_potentials_from_elements_at_0_K_eV": {"Hf": -1.16}, "in_equilibrium_with": ["elemental Ba", "solid Ba₄Hf₃O₁₀ from the Materials Project"], "adds_to_formation_energy_eV": 9.28}, "unpaired_electrons": {"-3": 1, "-4": 0}, "capture_of_a_carrier": {"charge_before": -3, "captures": "electron", "zero_phonon_line_eV": 3.18, "relaxation_energy_eV": 0.86, "mean_phonon_energy_meV": 37, "huang_rhys_factor": 23.0, "classical_barrier_to_nonradiative_capture_eV": 1.58, "emission_peak_if_radiative_eV": 2.33, "emission_width_at_300_K_eV": 0.53}}, "structure": {"cell": {"a": 4.174, "c": 21.815}, "sites": [["Ba", "2a", 0, 0, 0], ["Ba", "4e", 0, 0, 0.1861], ["Hf", "4e", 0, 0, 0.4032], ["O", "2b", 0, 0, 0.5], ["O", "4e", 0, 0, 0.3078], ["O", "8g", 0, 0.5, 0.0958]], "relaxed_in": "r²SCAN", "starting_structure": "a calculated one from the Materials Project"}, "ground_state": {"method": "r²SCAN", "program": "our DFT code", "energy_above_hull_meV_per_atom": 0, "magnetic_order": "none"}, "notes_on_the_results": {"notes": ["Aligned by the mean electrostatic potential, HSE06's valence-band top lies 0.71 eV below r²SCAN's, and its conduction-band bottom 0.33 eV above r²SCAN's, whose gap is 4.14 eV with the supercell's settings. These values leave out spin–orbit coupling, which narrows the ground state's gap by 0.04 eV. Unless it is said below, a deep level stays put while those edges move, so its depth changes by that edge's shift.", "The formation energies and levels are from single points in our DFT code with r²SCAN, at the same k-point, on the structures that VASP relaxed: the perfect cell's and the defect's at charges of +4, +3, +2, +1, 0, −1, −2, −3 and −4, and also as the trapped hole distorts it. The elements' energies are our DFT code's too, as the chemical potentials are. The structures, the spins, the orbitals that decide which states count and the relaxation that follows a capture are VASP's. So are r²SCAN's own gap and band edges above, and the energy by which the perfect crystal traps a carrier, which therefore compares only roughly with the energies here.", "The level (−2/−3) isn't given: a further hole may well be held like the one before it, but this method can't show how deeply. At the level (−3/−4) the hole is localised on a single O (one with 5 Ba neighbours). Its energy is taken from the orbital that it empties, in the distorted cell with that orbital filled, since r²SCAN would spread it out, and moves with the valence-band top from r²SCAN to HSE06.", "At a charge of −4, its 6 nearest O (at first 2.08 to 2.11 Å away) move by 0.1 to 0.4 Å outwards. At a charge of 0, one O atom nearby moves 1.9 Å, into the empty site, and then has 2 O at 1.49 Å. At a charge of +2, one O atom nearby moves 1.9 Å, into the empty site, and then has 2 O at 1.42 to 1.51 Å, while one other O atom moves 1.3 Å, and 4 atoms have between them formed 3 O–O bonds of 1.42 to 1.51 Å. At a charge of −3 the defect has the localised hole. 80% of its orbital is on one O, with 12% on one Ba nearby. The O's 5 bonds to Ba, of 2.43 to 2.72 Å, lengthen by between 0.04 and 0.15 Å.", "At a charge of −3 the defect can capture an electron from the conduction-band bottom, which frees 3.18 eV. The atoms then move, by 4.2 amu^½ Å in mass-weighted distance, and give 0.86 eV to phonons, so the emission peaks at 2.33 eV. Of that relaxation, 0.27 eV is the correction for the cell's size, mostly for the ions' polarisation beyond it. The motion and its forces are only those within the cell. By the forces that set off that motion, the phonons' mean energy is 37 meV, and so the Huang–Rhys factor is 23. That makes the band 0.42 eV wide at half its height in the cold, and 0.53 eV at 300 K. The two states' parabolas cross 1.6 eV up, which is the classical barrier to capture without light. Any error in HSE06's gap passes into these energies. Stiff modes rule the phonons' mean energy, so the Huang–Rhys factor is a lower bound. In our tests in GaN, this method's emission peaks were 0.15 to 0.9 eV too low.", "At a charge of 0 at least one starting structure didn't settle, or rearranged the whole cell, and is left out. At a charge of −2 or above, the vacancy's holes can bond the anions around it in many ways. So further starting structures brought those anions together, or moved one towards the empty site. The most promising new structures, if any, were also relaxed in r²SCAN, and count where it finds them clearly lower. A still lower one isn't ruled out. The spin isn't settled, since with two unpaired electrons the charge of +2 lies only about 0.08 eV higher than with none.", "These further numbers aren't settled. States at a charge of +4, +3, +1 and −2 aren't counted, since this method can't put a further, loosely held hole on the same footing as the trapped first one. If they are counted, then by r²SCAN's own states, at +4, +3, +2, +1, 0, −1, −2, −3 and −4, without the trapped one, (+4/+3) lies 0.26 eV above the valence-band top, (+3/+2) lies 0.96 eV above the valence-band top, the metastable (+2/+1) lies 1.19 eV above the valence-band top, the metastable (−2/−3) lies 1.27 eV above the valence-band top and (−1/−3) lies 1.52 eV above the valence-band top.", "By this method a hole also traps itself in the perfect crystal, by 0.48 eV, so no more than the rest of its depth binds it to the defect. Whether a charge more positive than −2 is stable isn't known, since that turns on an energy that this method can't give.", "These numbers aren't settled, and are only for information. The charges that came out stable are +2, 0, −3 and −4. With the Fermi level at the valence-band top, the formation energy came out at 7.08 eV at a charge of −1 and 9.65 eV or less at −2. A bound isn't a run's energy, but that of the next charge with a weakly bound carrier added. Counted from the valence-band top, the runs put the level (+2/0) at 1.09 eV and the level (0/−3) at 1.40 eV.", "O₂ is taken as no richer than at 1000 K and 1 bar, and all else is at 0 K. With the Fermi level less than 2.23 eV below the conduction-band bottom its energy is below zero, so it would form until it had pushed the Fermi level back."]}, "run_times": {"this_property": ["Our DFT code, r²SCAN single point, 12 runs: from 14 s (12 atoms, 64 k-points) to 3.6 min (107 atoms, 1 k-point, spin-polarised, charged cell) on 4 vCPUs, summing to 23 min.", "Our DFT code, HSE06 single point with band energies (12 atoms, 25 k-points, bands at 5 k-points): 24 s on 16 vCPUs (AMD EPYC).", "Our DFT code, r²SCAN single point with band energies (12 atoms, 147 k-points, bands at 4 k-points): 14 s on 4 vCPUs (Intel Xeon Platinum 8488C).", "Our DFT code, r²SCAN DFPT Γ-point phonons, permittivity and Born charges with their ground state (12 atoms, 64 k-points, further k-points of its own for the field's response): 27 s on 16 vCPUs (Intel Xeon).", "pydefect, finite-size charge corrections, 80 runs: 2 to 9 s each on 4 vCPUs, summing to 3.3 min.", "Our DFT code, r²SCAN single point with band energies (12 atoms, 147 k-points, bands at 19 k-points): 28 s on 4 vCPUs (Intel Xeon).", "Its runs, timed or not, include those on the perfect crystal, and any on an element, but not those behind its hull of competing phases."]}}